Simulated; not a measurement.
{"material": "amorphous GeMgO₃ on GaN", "family": "amorphous insulators on GaN and silicon carbide", "design": {"channel": "GaN", "host": "Ge", "guest": "Mg", "share": 0.5, "nitrogen": 0}, "what": "one periodic stack of amorphous GeMgO₃ and GaN(0001), with two interfaces", "formula": "Ga120Mg25Ge25H18N120O84", "method": "Quenched from the melt with the learned potential PET-MAD, and partly relaxed in r²SCAN with the channel's inner planes held. The barriers use this stack's line-up, HSE06 edges for the channel, and dielectric-dependent PBE0 edges for the vibrating glass. The channel is two mirrored halves, whose backs are capped with hydrogen and face each other across a gap.", "check_against_measurements": {"summary": "Barriers for holes were compared with 18 photoemission values from three groups, mostly of simple oxides on GaN. A change of insulator within one group's values was 0.63 eV off, against 1.03 eV for predicting no change, but among the metal oxides alone it was hardly better than predicting no change. Barriers for electrons failed the same check (1.6 eV off, no better than no change), and oxynitrides, the interface's own dipole and the other properties are unchecked.", "properties": {"barrier for holes": {"bar": "missed, with an error in a change of 0.63 eV, where 0.5 was allowed and predicting no change gives 1.03", "least_change_taken_as_resolved": "0.65 eV"}}, "failed": {"barrier for electrons": "an error in a change of 1.63 eV, against a bar of 0.50 and 1.60 for predicting no change"}}, "known_limit": "Against 12 measured cases on GaN and SiC, ten of this method's conduction edges were within about 0.8 eV, as often high as low. MgO's was about 3 eV too low, and that of an oxide of Al and Ti 1.5 eV too high. So a change in the barrier for electrons between insulators was no better than predicting none.", "caveats": ["By our own rule, a cell is partly crystallised if its cations' strongest Bragg peak is over half a perfect crystal's. Glassy ones have 0.15 to 0.4 of it, and some lie between.", "The hybrid's gaps of these glasses can miss those of real films by about 2 eV either way. Silica's is 9.9 eV against a measured 8.9 (Afanas'ev and Stesmans, 2000), and MgO's barriers on GaN are 2.3 eV for holes and 0.1 for electrons, against a measured 1.2 and 2.8 (Supardan and colleagues, 2019)."], "against_photoemission": "This very pair wasn't compared. In the check's MgO on GaN, the insulator's conduction edge over the channel's valence edge is 2.91 eV below one group's measured value, and the barrier for holes is 1.12 eV above one group's measured value. This design may miss by another amount.", "quench_ps": 13.8, "partly_crystallised": false, "strongest_bragg_peak_of_the_cations": 0.309, "barriers_ev": {"electrons": 1.263, "holes": 1.514}, "r2scan_gap_at_one_k_point_ev": 2.341, "largest_force_left_ev_angstrom": 0.143, "structure_from_learned_potential": {"lattice_angstrom": [[9.567, 5.524, 0.0], [-9.567, 5.524, 0.0], [0.0, 0.0, 48.61]], "sites_fractional": [["Ga", 0.9934, 0.4956, 0.5741], ["Ga", 0.1656, 0.8311, 0.5771], ["Ga", 0.0001, 0.0005, 0.5796], ["Ga", 0.1651, 0.331, 0.5771], ["Ga", 0.3282, 0.6616, 0.5778], ["Ga", 0.3283, 0.165, 0.5773], ["Ga", 0.4959, 0.4993, 0.5755], ["Ga", 0.6703, 0.8337, 0.577], ["Ga", 0.505, 0.0007, 0.5772], ["Ga", 0.6611, 0.327, 0.5771], ["Ga", 0.8281, 0.6597, 0.5782], ["Ga", 0.8321, 0.1646, 0.5755], ["N", 0.165, 0.6651, 0.5636], ["N", 0.334, 0.9975, 0.5649], ["N", 0.1637, 0.1632, 0.5633], ["N", 0.3311, 0.5006, 0.5632], ["N", 0.4984, 0.8293, 0.5657], ["N", 0.4967, 0.3318, 0.5643], ["N", 0.666, 0.6653, 0.5636], ["N", 0.8341, 0.9983, 0.5636], ["N", 0.6656, 0.165, 0.5628], ["N", 0.8254, 0.495, 0.5633], ["N", 0.9968, 0.829, 0.566], ["N", 0.9983, 0.3314, 0.5634], ["Ga", 0.1672, 0.6671, 0.5235], ["Ga", 0.3336, 0.9999, 0.5242], ["Ga", 0.166, 0.1659, 0.5239], ["Ga", 0.3327, 0.5001, 0.5235], ["Ga", 0.4999, 0.8326, 0.5244], ["Ga", 0.4995, 0.3329, 0.5239], ["Ga", 0.667, 0.6667, 0.5237], ["Ga", 0.8342, 0.9996, 0.5239], ["Ga", 0.6666, 0.1667, 0.5233], ["Ga", 0.8315, 0.4996, 0.5235], ["Ga", 0.9993, 0.8332, 0.5247], ["Ga", 0.0002, 0.3327, 0.5234], ["N", 0.0, 0.5, 0.5106], ["N", 0.1667, 0.8333, 0.5106], ["N", 0.0, 0.0, 0.5106], ["N", 0.1667, 0.3333, 0.5106], ["N", 0.3333, 0.6667, 0.5106], ["N", 0.3333, 0.1667, 0.5106], ["N", 0.5, 0.5, 0.5106], ["N", 0.6667, 0.8333, 0.5106], ["N", 0.5, 0.0, 0.5106], ["N", 0.6667, 0.3333, 0.5106], ["N", 0.8333, 0.6667, 0.5106], ["N", 0.8333, 0.1667, 0.5106], ["Ga", 0.0, 0.5, 0.4703], ["Ga", 0.1667, 0.8333, 0.4703], ["Ga", 0.0, 0.0, 0.4703], ["Ga", 0.1667, 0.3333, 0.4703], ["Ga", 0.3333, 0.6667, 0.4703], ["Ga", 0.3333, 0.1667, 0.4703], ["Ga", 0.5, 0.5, 0.4703], ["Ga", 0.6667, 0.8333, 0.4703], ["Ga", 0.5, 0.0, 0.4703], ["Ga", 0.6667, 0.3333, 0.4703], ["Ga", 0.8333, 0.6667, 0.4703], ["Ga", 0.8333, 0.1667, 0.4703], ["N", 0.1667, 0.6667, 0.4572], ["N", 0.3333, 1.0, 0.4572], ["N", 0.1667, 0.1667, 0.4572], ["N", 0.3333, 0.5, 0.4572], ["N", 0.5, 0.8333, 0.4572], ["N", 0.5, 0.3333, 0.4572], ["N", 0.6667, 0.6667, 0.4572], ["N", 0.8333, 1.0, 0.4572], ["N", 0.6667, 0.1667, 0.4572], ["N", 0.8333, 0.5, 0.4572], ["N", 0.0, 0.8333, 0.4572], ["N", 1.0, 0.3333, 0.4572], ["Ga", 0.1667, 0.6667, 0.4169], ["Ga", 0.3333, 1.0, 0.4169], ["Ga", 0.1667, 0.1667, 0.4169], ["Ga", 0.3333, 0.5, 0.4169], ["Ga", 0.5, 0.8333, 0.4169], ["Ga", 0.5, 0.3333, 0.4169], ["Ga", 0.6667, 0.6667, 0.4169], ["Ga", 0.8333, 1.0, 0.4169], ["Ga", 0.6667, 0.1667, 0.4169], ["Ga", 0.8333, 0.5, 0.4169], ["Ga", 0.0, 0.8333, 0.4169], ["Ga", 1.0, 0.3333, 0.4169], ["N", 0.0, 0.5, 0.4037], ["N", 0.1667, 0.8333, 0.4037], ["N", 0.0, 0.0, 0.4037], ["N", 0.1667, 0.3333, 0.4037], ["N", 0.3333, 0.6667, 0.4037], ["N", 0.3333, 0.1667, 0.4037], ["N", 0.5, 0.5, 0.4037], ["N", 0.6667, 0.8333, 0.4037], ["N", 0.5, 0.0, 0.4037], ["N", 0.6667, 0.3333, 0.4037], ["N", 0.8333, 0.6667, 0.4037], ["N", 0.8333, 0.1667, 0.4037], ["Ga", 0.0, 0.5, 0.3635], ["Ga", 0.1667, 0.8333, 0.3635], ["Ga", 0.0, 0.0, 0.3635], ["Ga", 0.1667, 0.3333, 0.3635], ["Ga", 0.3333, 0.6667, 0.3635], ["Ga", 0.3333, 0.1667, 0.3635], ["Ga", 0.5, 0.5, 0.3635], ["Ga", 0.6667, 0.8333, 0.3635], ["Ga", 0.5, 0.0, 0.3635], ["Ga", 0.6667, 0.3333, 0.3635], ["Ga", 0.8333, 0.6667, 0.3635], ["Ga", 0.8333, 0.1667, 0.3635], ["N", 0.1667, 0.6667, 0.3503], ["N", 0.3333, 1.0, 0.3503], ["N", 0.1667, 0.1667, 0.3503], ["N", 0.3333, 0.5, 0.3503], ["N", 0.5, 0.8333, 0.3503], ["N", 0.5, 0.3333, 0.3503], ["N", 0.6667, 0.6667, 0.3503], ["N", 0.8333, 1.0, 0.3503], ["N", 0.6667, 0.1667, 0.3503], ["N", 0.8333, 0.5, 0.3503], ["N", 0.0, 0.8333, 0.3503], ["N", 1.0, 0.3333, 0.3503], ["H", 0.3333, 1.0, 0.3293], ["H", 0.1667, 0.1667, 0.3293], ["H", 0.3333, 0.5, 0.3293], ["H", 0.5, 0.8333, 0.3293], ["H", 0.6667, 0.6667, 0.3293], ["H", 0.6667, 0.1667, 0.3293], ["H", 0.8333, 0.5, 0.3293], ["H", 0.0, 0.8333, 0.3293], ["H", 1.0, 0.3333, 0.3293], ["Ga", 0.0031, 0.5025, 0.9999], ["Ga", 0.1695, 0.8378, 0.0019], ["Ga", 0.0027, 0.0014, 0.9987], ["Ga", 0.1724, 0.3391, 0.9993], ["Ga", 0.3374, 0.6694, 0.0002], ["Ga", 0.3377, 0.1719, 0.0015], ["Ga", 0.5058, 0.5009, 0.0021], ["Ga", 0.6632, 0.8303, 0.0006], ["Ga", 0.5024, 0.0031, 0.9991], ["Ga", 0.6688, 0.3365, 0.9991], ["Ga", 0.8372, 0.6696, 0.0011], ["Ga", 0.8334, 0.1683, 0.9997], ["N", 0.1691, 0.6698, 0.0133], ["N", 0.3373, 0.0036, 0.0132], ["N", 0.1666, 0.1699, 0.0126], ["N", 0.3366, 0.5025, 0.0137], ["N", 0.5003, 0.837, 0.0132], ["N", 0.5036, 0.3312, 0.0147], ["N", 0.6711, 0.6698, 0.0146], ["N", 0.8352, 0.0006, 0.0114], ["N", 0.6687, 0.1681, 0.0132], ["N", 0.8368, 0.5004, 0.0131], ["N", 0.0035, 0.8394, 0.0139], ["N", 0.0025, 0.3344, 0.012], ["Ga", 0.167, 0.6669, 0.0535], ["Ga", 0.3346, 0.0007, 0.0535], ["Ga", 0.1663, 0.1671, 0.0531], ["Ga", 0.3337, 0.5002, 0.0535], ["Ga", 0.4999, 0.834, 0.0533], ["Ga", 0.501, 0.3328, 0.054], ["Ga", 0.6674, 0.6671, 0.0539], ["Ga", 0.8339, 1.0, 0.0527], ["Ga", 0.6667, 0.167, 0.0531], ["Ga", 0.8335, 0.4996, 0.0532], ["Ga", 0.0001, 0.8343, 0.0537], ["Ga", 0.0004, 0.3335, 0.0529], ["N", 0.0, 0.5, 0.0666], ["N", 0.1667, 0.8333, 0.0666], ["N", 0.0, 0.0, 0.0666], ["N", 0.1667, 0.3333, 0.0666], ["N", 0.3333, 0.6667, 0.0666], ["N", 0.3333, 0.1667, 0.0666], ["N", 0.5, 0.5, 0.0666], ["N", 0.6667, 0.8333, 0.0666], ["N", 0.5, 0.0, 0.0666], ["N", 0.6667, 0.3333, 0.0666], ["N", 0.8333, 0.6667, 0.0666], ["N", 0.8333, 0.1667, 0.0666], ["Ga", 0.0, 0.5, 0.1069], ["Ga", 0.1667, 0.8333, 0.1069], ["Ga", 0.0, 0.0, 0.1069], ["Ga", 0.1667, 0.3333, 0.1069], ["Ga", 0.3333, 0.6667, 0.1069], ["Ga", 0.3333, 0.1667, 0.1069], ["Ga", 0.5, 0.5, 0.1069], ["Ga", 0.6667, 0.8333, 0.1069], ["Ga", 0.5, 0.0, 0.1069], ["Ga", 0.6667, 0.3333, 0.1069], ["Ga", 0.8333, 0.6667, 0.1069], ["Ga", 0.8333, 0.1667, 0.1069], ["N", 0.1667, 0.6667, 0.12], ["N", 0.3333, 1.0, 0.12], ["N", 0.1667, 0.1667, 0.12], ["N", 0.3333, 0.5, 0.12], ["N", 0.5, 0.8333, 0.12], ["N", 0.5, 0.3333, 0.12], ["N", 0.6667, 0.6667, 0.12], ["N", 0.8333, 1.0, 0.12], ["N", 0.6667, 0.1667, 0.12], ["N", 0.8333, 0.5, 0.12], ["N", 0.0, 0.8333, 0.12], ["N", 1.0, 0.3333, 0.12], ["Ga", 0.1667, 0.6667, 0.1603], ["Ga", 0.3333, 1.0, 0.1603], ["Ga", 0.1667, 0.1667, 0.1603], ["Ga", 0.3333, 0.5, 0.1603], ["Ga", 0.5, 0.8333, 0.1603], ["Ga", 0.5, 0.3333, 0.1603], ["Ga", 0.6667, 0.6667, 0.1603], ["Ga", 0.8333, 1.0, 0.1603], ["Ga", 0.6667, 0.1667, 0.1603], ["Ga", 0.8333, 0.5, 0.1603], ["Ga", 0.0, 0.8333, 0.1603], ["Ga", 1.0, 0.3333, 0.1603], ["N", 0.0, 0.5, 0.1735], ["N", 0.1667, 0.8333, 0.1735], ["N", 0.0, 0.0, 0.1735], ["N", 0.1667, 0.3333, 0.1735], ["N", 0.3333, 0.6667, 0.1735], ["N", 0.3333, 0.1667, 0.1735], ["N", 0.5, 0.5, 0.1735], ["N", 0.6667, 0.8333, 0.1735], ["N", 0.5, 0.0, 0.1735], ["N", 0.6667, 0.3333, 0.1735], ["N", 0.8333, 0.6667, 0.1735], ["N", 0.8333, 0.1667, 0.1735], ["Ga", 0.0, 0.5, 0.2137], ["Ga", 0.1667, 0.8333, 0.2137], ["Ga", 0.0, 0.0, 0.2137], ["Ga", 0.1667, 0.3333, 0.2137], ["Ga", 0.3333, 0.6667, 0.2137], ["Ga", 0.3333, 0.1667, 0.2137], ["Ga", 0.5, 0.5, 0.2137], ["Ga", 0.6667, 0.8333, 0.2137], ["Ga", 0.5, 0.0, 0.2137], ["Ga", 0.6667, 0.3333, 0.2137], ["Ga", 0.8333, 0.6667, 0.2137], ["Ga", 0.8333, 0.1667, 0.2137], ["N", 0.1667, 0.6667, 0.2269], ["N", 0.3333, 1.0, 0.2269], ["N", 0.1667, 0.1667, 0.2269], ["N", 0.3333, 0.5, 0.2269], ["N", 0.5, 0.8333, 0.2269], ["N", 0.5, 0.3333, 0.2269], ["N", 0.6667, 0.6667, 0.2269], ["N", 0.8333, 1.0, 0.2269], ["N", 0.6667, 0.1667, 0.2269], ["N", 0.8333, 0.5, 0.2269], ["N", 0.0, 0.8333, 0.2269], ["N", 1.0, 0.3333, 0.2269], ["H", 0.3333, 1.0, 0.2479], ["H", 0.1667, 0.1667, 0.2479], ["H", 0.3333, 0.5, 0.2479], ["H", 0.5, 0.8333, 0.2479], ["H", 0.6667, 0.6667, 0.2479], ["H", 0.6667, 0.1667, 0.2479], ["H", 0.8333, 0.5, 0.2479], ["H", 0.0, 0.8333, 0.2479], ["H", 1.0, 0.3333, 0.2479], ["O", 0.8325, 0.0081, 0.771], ["O", 0.2473, 0.4728, 0.6755], ["O", 0.5816, 0.069, 0.7035], ["O", 0.6855, 0.3224, 0.9616], ["Ge", 0.1824, 0.0122, 0.9485], ["Ge", 0.1865, 0.5196, 0.9471], ["Ge", 0.5529, 0.7972, 0.9324], ["O", 0.0323, 0.8999, 0.7204], ["Mg", 0.7164, 0.05, 0.8894], ["Mg", 0.3801, 0.969, 0.6927], ["Ge", 0.5261, 0.6045, 0.7804], ["O", 0.8483, 0.711, 0.6749], ["Ge", 0.5424, 0.1364, 0.7383], ["Mg", 0.8753, 0.4159, 0.7291], ["Ge", 0.2907, 0.3124, 0.7848], ["O", 0.6781, 0.3608, 0.8143], ["O", 0.4035, 0.2967, 0.809], ["Mg", 0.8918, 0.066, 0.9365], ["O", 0.3694, 0.0744, 0.7247], ["O", 0.3235, 0.3681, 0.8542], ["Ge", 0.9198, 0.7378, 0.7085], ["O", 0.7844, 0.6217, 0.6166], ["O", 0.6533, 0.302, 0.6152], ["Ge", 0.0476, 0.2831, 0.6911], ["Ge", 0.1229, 0.6137, 0.6931], ["Mg", 0.1891, 0.0803, 0.7314], ["Mg", 0.5162, 0.5168, 0.8388], ["O", 0.8477, 0.4585, 0.7653], ["O", 0.2454, 0.0115, 0.916], ["O", 0.5064, 0.6465, 0.871], ["Mg", 0.1657, 0.1828, 0.6341], ["O", 0.4284, 0.8159, 0.9132], ["O", 0.9374, 0.1816, 0.9019], ["Ge", 0.9824, 0.1108, 0.8723], ["O", 0.8506, 0.6753, 0.9643], ["O", 0.3409, 0.3167, 0.6571], ["Mg", 0.4094, 0.9836, 0.9096], ["O", 0.7035, 0.0112, 0.6597], ["O", 0.0199, 0.1817, 0.6619], ["O", 0.1881, 0.5296, 0.856], ["Mg", 0.3478, 0.0026, 0.63], ["Ge", 0.6808, 0.9325, 0.7534], ["O", 0.1628, 0.3257, 0.8048], ["O", 0.9299, 0.7487, 0.8626], ["Mg", 0.9992, 0.059, 0.7896], ["Ge", 0.6798, 0.1493, 0.6331], ["O", 0.8537, 0.449, 0.8847], ["Ge", 0.8678, 0.6156, 0.8887], ["O", 0.6606, 0.3099, 0.7227], ["O", 0.5172, 0.019, 0.9606], ["O", 0.729, 0.6106, 0.9092], ["O", 0.5643, 0.7569, 0.7635], ["O", 0.8171, 0.1589, 0.9608], ["Ge", 0.8769, 0.7714, 0.8283], ["O", 0.0556, 0.5897, 0.659], ["O", 0.5181, 0.2349, 0.7663], ["O", 0.2736, 0.7694, 0.6928], ["O", 0.4461, 0.1122, 0.6621], ["O", 0.5221, 0.0151, 0.616], ["Mg", 0.615, 0.2515, 0.6838], ["Mg", 0.6401, 0.8263, 0.8502], ["Ge", 0.7241, 0.0439, 0.6951], ["O", 0.184, 0.3396, 0.6133], ["Mg", 0.6752, 0.6326, 0.9481], ["O", 0.7392, 0.6151, 0.7199], ["O", 0.7647, 0.2763, 0.6587], ["O", 0.4979, 0.5235, 0.6139], ["O", 0.6359, 0.7898, 0.9638], ["O", 0.3151, 0.1701, 0.963], ["O", 0.1853, 0.2579, 0.7092], ["O", 0.1885, 0.8198, 0.6166], ["O", 0.699, 0.7155, 0.8282], ["Ge", 0.1953, 0.3922, 0.8396], ["O", 0.3322, 0.6636, 0.9621], ["O", 0.1756, 0.5174, 0.9117], ["Mg", 0.3238, 0.2264, 0.8782], ["O", 0.0191, 0.7194, 0.9083], ["O", 0.658, 0.5523, 0.7763], ["O", 0.1178, 0.076, 0.8773], ["O", 0.6361, 0.1566, 0.912], ["O", 0.5944, 0.0339, 0.7577], ["Ge", 0.331, 0.3845, 0.6889], ["Mg", 0.4842, 0.291, 0.6389], ["Mg", 0.643, 0.3203, 0.8841], ["O", 0.5256, 0.4754, 0.9667], ["Mg", 0.8135, 0.4645, 0.6389], ["O", 0.9031, 0.6464, 0.8104], ["O", 0.4321, 0.5723, 0.81], ["O", 0.0252, 0.0171, 0.958], ["Mg", 0.8623, 0.0287, 0.6367], ["O", 0.3243, 0.1536, 0.6149], ["O", 0.6508, 0.4326, 0.6653], ["Ge", 0.5489, 0.5408, 0.8938], ["O", 0.4025, 0.4451, 0.761], ["O", 0.6969, 0.9077, 0.7173], ["O", 0.45, 0.0632, 0.8172], ["Mg", 0.3299, 0.6554, 0.8848], ["O", 0.2883, 0.6357, 0.6172], ["O", 0.0509, 0.4389, 0.7069], ["Ge", 0.6684, 0.1696, 0.9481], ["O", 0.4937, 0.4593, 0.7055], ["Ge", 0.1397, 0.6464, 0.627], ["Mg", 0.0228, 0.4074, 0.8837], ["Mg", 0.3678, 0.3599, 0.9452], ["O", 0.0249, 0.2645, 0.853], ["O", 0.8128, 0.1474, 0.613], ["O", 0.8167, 0.9786, 0.8641], ["Mg", 0.1203, 0.8897, 0.8829], ["O", 0.7116, 0.933, 0.9195], ["O", 0.6119, 0.4684, 0.8673], ["O", 0.0385, 0.5253, 0.9613], ["O", 0.986, 0.6192, 0.7128], ["O", 0.1931, 0.3693, 0.9601], ["Ge", 0.6567, 0.6639, 0.628], ["O", 0.9826, 0.524, 0.6112], ["O", 0.0081, 0.0181, 0.6165], ["Mg", 0.5899, 0.4339, 0.7412], ["O", 0.5142, 0.6237, 0.9239], ["O", 0.4654, 0.1589, 0.8719], ["O", 0.9903, 0.9385, 0.8184], ["Ge", 0.7812, 0.5059, 0.7916], ["O", 0.5905, 0.6479, 0.6617], ["O", 0.4255, 0.3689, 0.9073], ["O", 0.6983, 0.8279, 0.615], ["O", 0.1621, 0.8566, 0.9636], ["O", 0.1799, 0.155, 0.768], ["O", 0.5723, 0.969, 0.8585], ["Ge", 0.442, 0.0125, 0.8522], ["Mg", 0.32, 0.485, 0.636], ["Ge", 0.6647, 0.5757, 0.6848], ["O", 0.2941, 0.8856, 0.8699], ["Mg", 0.0065, 0.6784, 0.9467], ["Ge", 0.5143, 0.2283, 0.8023], ["O", 0.8782, 0.191, 0.7082]]}, "structure_after_r2scan": {"lattice_angstrom": [[9.567, 5.524, 0.0], [-9.567, 5.524, 0.0], [0.0, 0.0, 48.61]], "sites_fractional": [["Ga", 0.9929, 0.4974, 0.5744], ["Ga", 0.1647, 0.8308, 0.5774], ["Ga", 0.9994, 0.0012, 0.5796], ["Ga", 0.165, 0.3327, 0.5774], ["Ga", 0.3285, 0.6625, 0.5775], ["Ga", 0.3278, 0.1667, 0.5778], ["Ga", 0.4959, 0.5014, 0.576], ["Ga", 0.6701, 0.8343, 0.5767], ["Ga", 0.5036, 0.0016, 0.577], ["Ga", 0.6624, 0.3304, 0.5763], ["Ga", 0.8278, 0.6603, 0.5779], ["Ga", 0.8327, 0.1645, 0.575], ["N", 0.1651, 0.666, 0.5636], ["N", 0.3326, 0.9986, 0.5651], ["N", 0.1637, 0.165, 0.5636], ["N", 0.3311, 0.5012, 0.5633], ["N", 0.4984, 0.8308, 0.5655], ["N", 0.4962, 0.3333, 0.5645], ["N", 0.6655, 0.6658, 0.5635], ["N", 0.8339, 0.9985, 0.5633], ["N", 0.6655, 0.1661, 0.5627], ["N", 0.8262, 0.497, 0.5629], ["N", 0.9969, 0.8299, 0.566], ["N", 0.9982, 0.3332, 0.5636], ["Ga", 0.1671, 0.6672, 0.5236], ["Ga", 0.3332, 0.0001, 0.5243], ["Ga", 0.166, 0.1662, 0.5241], ["Ga", 0.3328, 0.5, 0.5236], ["Ga", 0.4999, 0.8328, 0.5244], ["Ga", 0.4991, 0.3332, 0.5241], ["Ga", 0.6668, 0.6666, 0.5237], ["Ga", 0.8342, 0.9996, 0.5237], ["Ga", 0.6666, 0.1667, 0.5232], ["Ga", 0.8319, 0.4999, 0.5233], ["Ga", 0.9993, 0.8333, 0.5248], ["Ga", 0.0004, 0.3332, 0.5236], ["N", 0.0, 0.5, 0.5106], ["N", 0.1667, 0.8333, 0.5106], ["N", 0.0, 0.0, 0.5106], ["N", 0.1667, 0.3333, 0.5106], ["N", 0.3333, 0.6667, 0.5106], ["N", 0.3333, 0.1667, 0.5106], ["N", 0.5, 0.5, 0.5106], ["N", 0.6667, 0.8333, 0.5106], ["N", 0.5, 0.0, 0.5106], ["N", 0.6667, 0.3333, 0.5106], ["N", 0.8333, 0.6667, 0.5106], ["N", 0.8333, 0.1667, 0.5106], ["Ga", 0.0, 0.5, 0.4703], ["Ga", 0.1667, 0.8333, 0.4703], ["Ga", 0.0, 0.0, 0.4703], ["Ga", 0.1667, 0.3333, 0.4703], ["Ga", 0.3333, 0.6667, 0.4703], ["Ga", 0.3333, 0.1667, 0.4703], ["Ga", 0.5, 0.5, 0.4703], ["Ga", 0.6667, 0.8333, 0.4703], ["Ga", 0.5, 0.0, 0.4703], ["Ga", 0.6667, 0.3333, 0.4703], ["Ga", 0.8333, 0.6667, 0.4703], ["Ga", 0.8333, 0.1667, 0.4703], ["N", 0.1667, 0.6667, 0.4572], ["N", 0.3333, 1.0, 0.4572], ["N", 0.1667, 0.1667, 0.4572], ["N", 0.3333, 0.5, 0.4572], ["N", 0.5, 0.8333, 0.4572], ["N", 0.5, 0.3333, 0.4572], ["N", 0.6667, 0.6667, 0.4572], ["N", 0.8333, 1.0, 0.4572], ["N", 0.6667, 0.1667, 0.4572], ["N", 0.8333, 0.5, 0.4572], ["N", 0.0, 0.8333, 0.4572], ["N", 1.0, 0.3333, 0.4572], ["Ga", 0.1667, 0.6667, 0.4169], ["Ga", 0.3333, 1.0, 0.4169], ["Ga", 0.1667, 0.1667, 0.4169], ["Ga", 0.3333, 0.5, 0.4169], ["Ga", 0.5, 0.8333, 0.4169], ["Ga", 0.5, 0.3333, 0.4169], ["Ga", 0.6667, 0.6667, 0.4169], ["Ga", 0.8333, 1.0, 0.4169], ["Ga", 0.6667, 0.1667, 0.4169], ["Ga", 0.8333, 0.5, 0.4169], ["Ga", 0.0, 0.8333, 0.4169], ["Ga", 1.0, 0.3333, 0.4169], ["N", 0.0, 0.5, 0.4037], ["N", 0.1667, 0.8333, 0.4037], ["N", 0.0, 0.0, 0.4037], ["N", 0.1667, 0.3333, 0.4037], ["N", 0.3333, 0.6667, 0.4037], ["N", 0.3333, 0.1667, 0.4037], ["N", 0.5, 0.5, 0.4037], ["N", 0.6667, 0.8333, 0.4037], ["N", 0.5, 0.0, 0.4037], ["N", 0.6667, 0.3333, 0.4037], ["N", 0.8333, 0.6667, 0.4037], ["N", 0.8333, 0.1667, 0.4037], ["Ga", 0.0, 0.5, 0.3635], ["Ga", 0.1667, 0.8333, 0.3635], ["Ga", 0.0, 0.0, 0.3635], ["Ga", 0.1667, 0.3333, 0.3635], ["Ga", 0.3333, 0.6667, 0.3635], ["Ga", 0.3333, 0.1667, 0.3635], ["Ga", 0.5, 0.5, 0.3635], ["Ga", 0.6667, 0.8333, 0.3635], ["Ga", 0.5, 0.0, 0.3635], ["Ga", 0.6667, 0.3333, 0.3635], ["Ga", 0.8333, 0.6667, 0.3635], ["Ga", 0.8333, 0.1667, 0.3635], ["N", 0.1667, 0.6667, 0.3503], ["N", 0.3333, 1.0, 0.3503], ["N", 0.1667, 0.1667, 0.3503], ["N", 0.3333, 0.5, 0.3503], ["N", 0.5, 0.8333, 0.3503], ["N", 0.5, 0.3333, 0.3503], ["N", 0.6667, 0.6667, 0.3503], ["N", 0.8333, 1.0, 0.3503], ["N", 0.6667, 0.1667, 0.3503], ["N", 0.8333, 0.5, 0.3503], ["N", 0.0, 0.8333, 0.3503], ["N", 1.0, 0.3333, 0.3503], ["H", 0.3333, 1.0, 0.3293], ["H", 0.1667, 0.1667, 0.3293], ["H", 0.3333, 0.5, 0.3293], ["H", 0.5, 0.8333, 0.3293], ["H", 0.6667, 0.6667, 0.3293], ["H", 0.6667, 0.1667, 0.3293], ["H", 0.8333, 0.5, 0.3293], ["H", 0.0, 0.8333, 0.3293], ["H", 1.0, 0.3333, 0.3293], ["Ga", 0.0033, 0.5022, 0.9994], ["Ga", 0.169, 0.8367, 0.0014], ["Ga", 0.0027, 0.0006, 0.9988], ["Ga", 0.173, 0.3386, 0.9989], ["Ga", 0.3376, 0.6693, 0.0002], ["Ga", 0.3373, 0.1714, 0.0011], ["Ga", 0.5059, 0.4999, 0.0021], ["Ga", 0.6627, 0.8295, 0.0009], ["Ga", 0.5017, 0.0019, 0.9996], ["Ga", 0.6681, 0.3352, 0.9989], ["Ga", 0.8381, 0.669, 0.0013], ["Ga", 0.8324, 0.1668, 0.9995], ["N", 0.1692, 0.6693, 0.0131], ["N", 0.3364, 0.003, 0.0131], ["N", 0.1667, 0.1697, 0.0126], ["N", 0.3368, 0.5023, 0.0136], ["N", 0.5, 0.836, 0.0135], ["N", 0.5032, 0.33, 0.0147], ["N", 0.6713, 0.6691, 0.0147], ["N", 0.8352, 0.9998, 0.0115], ["N", 0.6687, 0.1673, 0.0133], ["N", 0.8367, 0.4988, 0.013], ["N", 0.0042, 0.8392, 0.0141], ["N", 0.0026, 0.3338, 0.0116], ["Ga", 0.1669, 0.6669, 0.0533], ["Ga", 0.3343, 0.0007, 0.0534], ["Ga", 0.1663, 0.1672, 0.053], ["Ga", 0.3337, 0.5002, 0.0534], ["Ga", 0.4997, 0.8338, 0.0535], ["Ga", 0.5009, 0.3326, 0.0539], ["Ga", 0.6674, 0.667, 0.054], ["Ga", 0.8339, 1.0, 0.0527], ["Ga", 0.6667, 0.167, 0.0531], ["Ga", 0.8334, 0.4992, 0.0531], ["Ga", 0.0003, 0.8344, 0.0537], ["Ga", 0.0004, 0.3335, 0.0527], ["N", 0.0, 0.5, 0.0666], ["N", 0.1667, 0.8333, 0.0666], ["N", 0.0, 0.0, 0.0666], ["N", 0.1667, 0.3333, 0.0666], ["N", 0.3333, 0.6667, 0.0666], ["N", 0.3333, 0.1667, 0.0666], ["N", 0.5, 0.5, 0.0666], ["N", 0.6667, 0.8333, 0.0666], ["N", 0.5, 0.0, 0.0666], ["N", 0.6667, 0.3333, 0.0666], ["N", 0.8333, 0.6667, 0.0666], ["N", 0.8333, 0.1667, 0.0666], ["Ga", 0.0, 0.5, 0.1069], ["Ga", 0.1667, 0.8333, 0.1069], ["Ga", 0.0, 0.0, 0.1069], ["Ga", 0.1667, 0.3333, 0.1069], ["Ga", 0.3333, 0.6667, 0.1069], ["Ga", 0.3333, 0.1667, 0.1069], ["Ga", 0.5, 0.5, 0.1069], ["Ga", 0.6667, 0.8333, 0.1069], ["Ga", 0.5, 0.0, 0.1069], ["Ga", 0.6667, 0.3333, 0.1069], ["Ga", 0.8333, 0.6667, 0.1069], ["Ga", 0.8333, 0.1667, 0.1069], ["N", 0.1667, 0.6667, 0.12], ["N", 0.3333, 1.0, 0.12], ["N", 0.1667, 0.1667, 0.12], ["N", 0.3333, 0.5, 0.12], ["N", 0.5, 0.8333, 0.12], ["N", 0.5, 0.3333, 0.12], ["N", 0.6667, 0.6667, 0.12], ["N", 0.8333, 1.0, 0.12], ["N", 0.6667, 0.1667, 0.12], ["N", 0.8333, 0.5, 0.12], ["N", 0.0, 0.8333, 0.12], ["N", 1.0, 0.3333, 0.12], ["Ga", 0.1667, 0.6667, 0.1603], ["Ga", 0.3333, 1.0, 0.1603], ["Ga", 0.1667, 0.1667, 0.1603], ["Ga", 0.3333, 0.5, 0.1603], ["Ga", 0.5, 0.8333, 0.1603], ["Ga", 0.5, 0.3333, 0.1603], ["Ga", 0.6667, 0.6667, 0.1603], ["Ga", 0.8333, 1.0, 0.1603], ["Ga", 0.6667, 0.1667, 0.1603], ["Ga", 0.8333, 0.5, 0.1603], ["Ga", 0.0, 0.8333, 0.1603], ["Ga", 1.0, 0.3333, 0.1603], ["N", 0.0, 0.5, 0.1735], ["N", 0.1667, 0.8333, 0.1735], ["N", 0.0, 0.0, 0.1735], ["N", 0.1667, 0.3333, 0.1735], ["N", 0.3333, 0.6667, 0.1735], ["N", 0.3333, 0.1667, 0.1735], ["N", 0.5, 0.5, 0.1735], ["N", 0.6667, 0.8333, 0.1735], ["N", 0.5, 0.0, 0.1735], ["N", 0.6667, 0.3333, 0.1735], ["N", 0.8333, 0.6667, 0.1735], ["N", 0.8333, 0.1667, 0.1735], ["Ga", 0.0, 0.5, 0.2137], ["Ga", 0.1667, 0.8333, 0.2137], ["Ga", 0.0, 0.0, 0.2137], ["Ga", 0.1667, 0.3333, 0.2137], ["Ga", 0.3333, 0.6667, 0.2137], ["Ga", 0.3333, 0.1667, 0.2137], ["Ga", 0.5, 0.5, 0.2137], ["Ga", 0.6667, 0.8333, 0.2137], ["Ga", 0.5, 0.0, 0.2137], ["Ga", 0.6667, 0.3333, 0.2137], ["Ga", 0.8333, 0.6667, 0.2137], ["Ga", 0.8333, 0.1667, 0.2137], ["N", 0.1667, 0.6667, 0.2269], ["N", 0.3333, 1.0, 0.2269], ["N", 0.1667, 0.1667, 0.2269], ["N", 0.3333, 0.5, 0.2269], ["N", 0.5, 0.8333, 0.2269], ["N", 0.5, 0.3333, 0.2269], ["N", 0.6667, 0.6667, 0.2269], ["N", 0.8333, 1.0, 0.2269], ["N", 0.6667, 0.1667, 0.2269], ["N", 0.8333, 0.5, 0.2269], ["N", 0.0, 0.8333, 0.2269], ["N", 1.0, 0.3333, 0.2269], ["H", 0.3333, 1.0, 0.2479], ["H", 0.1667, 0.1667, 0.2479], ["H", 0.3333, 0.5, 0.2479], ["H", 0.5, 0.8333, 0.2479], ["H", 0.6667, 0.6667, 0.2479], ["H", 0.6667, 0.1667, 0.2479], ["H", 0.8333, 0.5, 0.2479], ["H", 0.0, 0.8333, 0.2479], ["H", 1.0, 0.3333, 0.2479], ["O", 0.7705, 0.945, 0.7754], ["O", 0.274, 0.5136, 0.6793], ["O", 0.57, 0.0493, 0.7035], ["O", 0.6814, 0.3149, 0.9615], ["Ge", 0.1811, 0.0118, 0.9484], ["Ge", 0.1885, 0.5199, 0.9467], ["Ge", 0.5366, 0.7874, 0.9337], ["O", 0.0408, 0.884, 0.7119], ["Mg", 0.7159, 0.0465, 0.8896], ["Mg", 0.366, 0.9538, 0.6935], ["Ge", 0.475, 0.5761, 0.7796], ["O", 0.8596, 0.6547, 0.6704], ["Ge", 0.5328, 0.126, 0.7381], ["Mg", 0.8722, 0.4154, 0.7298], ["Ge", 0.2418, 0.2773, 0.7833], ["O", 0.6187, 0.384, 0.8138], ["O", 0.3287, 0.2185, 0.8052], ["Mg", 0.8762, 0.0444, 0.9369], ["O", 0.3606, 0.0655, 0.7249], ["O", 0.3394, 0.3668, 0.8537], ["Ge", 0.9392, 0.7117, 0.7036], ["O", 0.7811, 0.6213, 0.6157], ["O", 0.6614, 0.3116, 0.6143], ["Ge", 0.0194, 0.2385, 0.6945], ["Ge", 0.1489, 0.583, 0.6918], ["Mg", 0.1782, 0.0638, 0.7293], ["Mg", 0.5363, 0.5187, 0.8392], ["O", 0.7971, 0.4581, 0.7625], ["O", 0.2433, 0.0118, 0.9158], ["O", 0.5157, 0.6474, 0.8717], ["Mg", 0.1595, 0.1853, 0.6345], ["O", 0.4146, 0.8061, 0.9134], ["O", 0.9277, 0.1616, 0.9038], ["Ge", 0.9842, 0.1138, 0.8731], ["O", 0.8518, 0.6738, 0.9647], ["O", 0.3334, 0.3341, 0.658], ["Mg", 0.3999, 0.9732, 0.9084], ["O", 0.7045, 0.9809, 0.6629], ["O", 0.0159, 0.1734, 0.6623], ["O", 0.2062, 0.5385, 0.8551], ["Mg", 0.3428, 0.0023, 0.6306], ["Ge", 0.628, 0.8921, 0.7553], ["O", 0.1445, 0.319, 0.8062], ["O", 0.9289, 0.7478, 0.8612], ["Mg", 0.9555, 0.0155, 0.7855], ["Ge", 0.6818, 0.1682, 0.629], ["O", 0.8543, 0.4482, 0.8858], ["Ge", 0.8523, 0.6108, 0.887], ["O", 0.6595, 0.2938, 0.7213], ["O", 0.5139, 0.0103, 0.9613], ["O", 0.7341, 0.6309, 0.9113], ["O", 0.488, 0.7241, 0.7644], ["O", 0.8105, 0.1485, 0.9608], ["Ge", 0.8727, 0.7704, 0.828], ["O", 0.0692, 0.5702, 0.6588], ["O", 0.5169, 0.2351, 0.7652], ["O", 0.2747, 0.7562, 0.693], ["O", 0.4273, 0.1048, 0.6636], ["O", 0.5206, 0.0247, 0.6156], ["Mg", 0.6077, 0.2288, 0.6832], ["Mg", 0.6414, 0.8301, 0.85], ["Ge", 0.7006, 0.0018, 0.6974], ["O", 0.1818, 0.3442, 0.6137], ["Mg", 0.6771, 0.6382, 0.9494], ["O", 0.7563, 0.6083, 0.7168], ["O", 0.7597, 0.2639, 0.6584], ["O", 0.4963, 0.5313, 0.6144], ["O", 0.6333, 0.7881, 0.9643], ["O", 0.314, 0.1708, 0.9628], ["O", 0.1829, 0.2519, 0.7086], ["O", 0.1881, 0.8197, 0.617], ["O", 0.6953, 0.7148, 0.8284], ["Ge", 0.2134, 0.3986, 0.8393], ["O", 0.3354, 0.666, 0.962], ["O", 0.1774, 0.5144, 0.9114], ["Mg", 0.3237, 0.2205, 0.8781], ["O", 0.0093, 0.7164, 0.9068], ["O", 0.6275, 0.5595, 0.7724], ["O", 0.1173, 0.0745, 0.8771], ["O", 0.628, 0.1489, 0.9123], ["O", 0.5704, 0.0172, 0.7585], ["Ge", 0.3287, 0.3952, 0.6912], ["Mg", 0.4675, 0.2862, 0.642], ["Mg", 0.6417, 0.32, 0.8875], ["O", 0.5301, 0.4748, 0.9669], ["Mg", 0.8203, 0.4809, 0.642], ["O", 0.8832, 0.6389, 0.8085], ["O", 0.418, 0.5473, 0.8129], ["O", 0.0222, 0.013, 0.9583], ["Mg", 0.8551, 0.0247, 0.6374], ["O", 0.3213, 0.157, 0.6156], ["O", 0.6333, 0.4106, 0.6651], ["Ge", 0.56, 0.5495, 0.8953], ["O", 0.3519, 0.4188, 0.7616], ["O", 0.6533, 0.8633, 0.7203], ["O", 0.4665, 0.0683, 0.8163], ["Mg", 0.3384, 0.6465, 0.8855], ["O", 0.29, 0.6383, 0.6164], ["O", 0.0345, 0.4016, 0.7057], ["Ge", 0.6627, 0.1608, 0.9481], ["O", 0.4954, 0.46, 0.7063], ["Ge", 0.1411, 0.6459, 0.6273], ["Mg", 0.0312, 0.4264, 0.8814], ["Mg", 0.3764, 0.3646, 0.9439], ["O", 0.0455, 0.279, 0.8572], ["O", 0.8102, 0.1454, 0.6125], ["O", 0.8197, 0.9871, 0.862], ["Mg", 0.1135, 0.8873, 0.8821], ["O", 0.6944, 0.9178, 0.919], ["O", 0.6529, 0.4958, 0.8697], ["O", 0.0416, 0.5271, 0.961], ["O", 0.0055, 0.6003, 0.7126], ["O", 0.1993, 0.3729, 0.96], ["Ge", 0.6586, 0.6674, 0.6279], ["O", 0.9811, 0.5327, 0.6112], ["O", 0.0046, 0.0211, 0.6163], ["Mg", 0.6142, 0.4336, 0.7401], ["O", 0.4956, 0.6118, 0.9248], ["O", 0.4758, 0.1733, 0.8694], ["O", 0.9885, 0.9319, 0.816], ["Ge", 0.744, 0.5133, 0.7904], ["O", 0.6151, 0.6574, 0.6628], ["O", 0.4488, 0.3686, 0.9065], ["O", 0.6979, 0.8298, 0.6145], ["O", 0.1606, 0.8554, 0.9632], ["O", 0.1264, 0.1313, 0.7636], ["O", 0.5678, 0.9669, 0.8596], ["Ge", 0.4465, 0.0205, 0.8515], ["Mg", 0.3188, 0.4911, 0.6366], ["Ge", 0.6662, 0.5602, 0.6841], ["O", 0.2947, 0.9019, 0.8693], ["Mg", 0.0035, 0.6771, 0.9451], ["Ge", 0.4843, 0.2186, 0.8007], ["O", 0.8633, 0.1346, 0.7125]]}, "definitions": "The barrier for holes is the channel's valence edge less the insulator's, and that for electrons is the insulator's conduction edge less the channel's. By our own rule, the glass's valence edge passes over one filled level for every 20 anions, which in oxides usually puts it 0.2 to 0.7 eV under the highest, and with nitrogen can put it further. Its conduction edge passes over up to as many empty levels that are spread over fewer than ten atoms.", "run_times": ["r²SCAN and HSE06 on the channel's crystal (4 atoms): 11 s on 16 vCPUs (Intel Xeon).", "melt, quench and vibrations of the glass with PET-MAD, 6 runs (120 atoms): 2,277 to 2,876 s each on 4 vCPUs (AMD EPYC).", "r²SCAN relaxation of the glass in the DFT code, 6 runs (120 atoms): 166 to 656 s each on 16 vCPUs (AMD EPYC, Intel Xeon).", "levels of the glass in the DFT code, once with HSE06 and twice with dielectric-dependent PBE0, 6 runs (120 atoms): 335 to 704 s each on 16 vCPUs (AMD EPYC).", "melt and quench of the insulator on the channel with PET-MAD, 10 runs (302 atoms): 1,591 to 2,232 s each on 16 vCPUs (AMD EPYC).", "r²SCAN relaxation of the stack in the DFT code, 10 runs (392 atoms): 380 to 859 s each on 16 vCPUs (AMD EPYC, Intel Xeon)."]}